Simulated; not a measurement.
{"material": "amorphous SiO₂/largely crystalline HfO₂ with an oxide layer of 50% Nb and 50% Sc", "family": "dipole layers between amorphous silica and largely crystalline hafnia", "design": {"dopant": "Sc", "codopant": "Nb", "share": 50}, "added_cations_1e14_per_cm2": {"Nb": 3.63, "Sc": 3.63}, "method": "Learned potentials made this structure. NEP89 quenched the two films, and PET-MAD relaxed them, and then, with every mass set to 25 u, melted the middle of the stack at 5000 K, held it at 3200 K for 4.5 ps, cooled it to 1400 K in 9 ps and then to 100 K, and relaxed it. r²SCAN at 500 eV (PAW, Γ point, dipole correction) then relaxed it for up to 12 steps, towards 0.12 eV/Å. Atoms tagged 0 stayed where the potentials put them, and those tagged 2 moved as one body. The undoped stacks' and crystalline oxides' values were calculated beforehand in the DFT code, with the same PAW files. A threshold shift is the vacuum step of a blank, which is the same stack with a layer of HfO₂, less this stack's.", "check_against_measurements": "This method missed its check: for six elements, differences between mean shifts were 0.32 V off, where 0.25 was allowed and predicting no change gives 0.44. That supports a large change's direction, and not its size. The other quantities are unchecked. No measured shift was compared for Nb. Measured with Sc alone, in other stacks: −0.05 V for a whole film of its oxide, with fixed charge taken out (Adachi et al., ECS Transactions 11(4), 157, 2007).", "limits": "There is no silicon channel, gate metal or fixed charge, and the layer was put at the interface by hand. The potentials have no explicit long-range electrostatics. PET-MAD's energies favour large dipoles more than r²SCAN's do, so it probably exaggerates differences between layers. The slab's free faces can set its gap. The melt's height is fixed by an assumed volume for each oxide, which the added thickness mostly repeats.", "note": "This is one small glass. Its step scatters from glass to glass by 0.6 to 1.2 V, depending on the layer, so only the mean of many is a prediction. A state's shares are as the DFT code divides it among the atoms, and another division would give other shares.", "zero_of_the_shifts": "The blank only adds HfO₂ to HfO₂, which should shift nothing, yet its vacuum step lies 0.26 ± 0.05 V from that of the stack with no layer, for an unknown cause. So the zero of these shifts is unsure by about that much, and those from the blank were mostly more negative than the measured ones. This layer's mean shift is negative from the blank and positive from the stack with no layer, so the calculation doesn't show which way it moves a threshold.", "threshold_shift_of_all_cells_V": {"mean": -0.1, "standard_error": 0.065, "cells": 128, "mean_from_the_stack_with_no_layer": 0.164}, "r2SCAN": {"vacuum_step_hafnia_less_silica_eV": -1.132, "slab_gap_eV": 3.54, "highest_filled_state_shares": {"Si": 0.0, "O": 0.95, "Hf": 0.02, "Nb": 0.01, "Sc": 0.02}, "lowest_empty_state_shares": {"Si": 0.01, "O": 0.31, "Hf": 0.03, "Nb": 0.61, "Sc": 0.03}, "threshold_shift_V": -0.408, "largest_force_left_eV_per_angstrom": 0.105, "dopants": {"Nb": {"effective_coordination_number": 4.69, "oxygen_bond_angstrom": 1.92, "share_of_its_oxygens_on_Si": 0.3, "share_of_its_oxygens_on_Hf": 0.55}, "Sc": {"effective_coordination_number": 4.08, "oxygen_bond_angstrom": 2.007, "share_of_its_oxygens_on_Si": 0.56, "share_of_its_oxygens_on_Hf": 0.25}}, "Si_O_Si_bridges": 41, "oxygens_on_one_Si": 14, "O_O_bonds": 0}, "structure_from_the_learned_potentials": {"cell_angstrom": [10.5, 10.5, 30.0], "elements": "Si O Si O O O O Si Si Si O Si Si O O O O O Si O O O Si Si O O Si O O Si Si O Si O O O O O Si O O Si O O O O O Si Si O O O O Si Si O O O O O O Si Si O O O O Si O Si O O O Hf Hf O Hf Hf O Hf Hf O O O O O O O O O Hf Hf Hf O O O O O O O Hf Hf Hf Hf O O O O Hf O O O Hf O O Hf O O O O O Hf O O O O O Hf O O O O Hf O Hf Hf Hf Hf O O O O O Hf O O O O O Nb Sc Sc O Nb O O O O O Nb Nb O O O Sc Sc O O", "tags": "111110010000110110011101010101100001001110000101001011000001110010111011222111211211211111222111121211121212111112122212112122121112111112111221111111111111111111111111", "positions_angstrom": [[6.329, 6.878, 9.887], [7.2, 1.378, 17.44], [3.413, 5.701, 12.694], [3.629, 1.775, 12.396], [7.184, 0.375, 10.085], [4.228, 0.771, 6.303], [3.615, 0.023, 8.657], [10.066, 6.052, 10.397], [8.544, 1.323, 6.418], [1.654, 8.799, 6.923], [7.317, 7.693, 6.4], [6.32, 3.353, 6.455], [9.728, 7.4, 13.06], [6.98, 3.199, 10.436], [10.498, 6.438, 8.844], [6.639, 5.843, 11.096], [9.426, 7.202, 11.456], [3.289, 8.769, 6.754], [4.272, 9.977, 7.272], [6.664, 8.376, 10.36], [0.81, 10.236, 12.383], [7.659, 4.211, 12.741], [1.027, 1.058, 6.134], [5.729, 3.059, 9.428], [3.034, 5.487, 8.32], [4.6, 2.113, 10.038], [7.544, 6.204, 7.042], [8.85, 0.633, 12.437], [8.376, 9.32, 8.283], [3.807, 1.059, 10.94], [7.606, 4.51, 11.14], [3.107, 3.1, 7.429], [0.102, 6.146, 7.264], [7.594, 2.522, 5.87], [7.888, 10.376, 6.003], [0.21, 2.301, 11.707], [9.104, 5.886, 6.735], [1.35, 9.315, 8.464], [3.771, 1.235, 13.978], [9.857, 0.228, 10.138], [0.761, 5.49, 11.246], [2.081, 4.222, 7.964], [1.308, 1.248, 7.74], [0.946, 4.78, 6.957], [2.177, 1.953, 5.356], [0.312, 7.28, 16.283], [8.712, 1.345, 8.063], [6.309, 9.83, 10.928], [7.343, 9.203, 7.003], [6.665, 4.953, 6.462], [4.941, 1.895, 14.864], [1.139, 9.95, 5.876], [4.738, 10.205, 11.025], [3.957, 5.565, 9.617], [8.544, 0.18, 9.187], [5.803, 9.532, 7.395], [6.145, 2.661, 7.933], [0.892, 7.412, 6.614], [7.179, 6.339, 8.621], [8.935, 4.876, 10.327], [1.517, 3.637, 9.344], [10.286, 0.768, 11.668], [2.012, 0.276, 8.851], [4.918, 3.121, 5.618], [3.337, 5.208, 11.1], [10.025, 1.533, 5.774], [2.257, 0.844, 10.375], [8.098, 10.106, 13.373], [5.122, 4.522, 9.307], [3.613, 2.255, 6.129], [4.721, 6.986, 9.656], [6.69, 9.698, 12.546], [2.074, 9.561, 22.795], [9.08, 7.89, 23.926], [0.341, 5.453, 22.317], [3.792, 6.236, 20.435], [9.074, 2.561, 21.723], [2.061, 8.227, 16.848], [9.09, 4.464, 22.823], [3.749, 5.209, 18.504], [5.569, 7.95, 20.246], [7.331, 6.645, 24.053], [2.134, 1.41, 19.888], [7.295, 0.999, 21.518], [5.579, 1.498, 23.5], [5.892, 9.541, 18.539], [5.561, 1.488, 19.701], [8.838, 7.048, 18.35], [2.574, 6.779, 15.395], [4.639, 4.77, 13.275], [3.822, 0.162, 23.332], [7.323, 0.162, 23.344], [5.578, 7.898, 23.919], [3.748, 8.983, 20.125], [3.85, 3.537, 21.233], [9.053, 1.693, 19.841], [3.911, 0.989, 21.518], [3.833, 9.084, 24.636], [0.364, 8.965, 20.134], [9.081, 1.494, 23.516], [0.262, 0.527, 19.461], [1.691, 0.911, 16.455], [3.824, 0.482, 19.349], [3.841, 5.457, 22.316], [0.329, 6.351, 20.414], [2.08, 1.498, 23.498], [4.038, 8.397, 16.972], [2.07, 6.991, 22.119], [7.282, 5.414, 18.456], [5.656, 4.17, 18.46], [7.444, 8.946, 20.385], [5.438, 6.871, 18.589], [2.103, 2.541, 21.684], [5.591, 4.47, 22.813], [2.075, 4.308, 18.999], [0.32, 0.16, 23.343], [5.571, 6.99, 22.113], [3.831, 6.643, 24.056], [6.46, 4.051, 15.592], [0.326, 9.08, 24.644], [0.289, 0.972, 21.516], [7.377, 0.456, 19.479], [7.32, 9.083, 24.644], [3.659, 7.297, 12.859], [2.09, 4.468, 22.814], [0.331, 6.639, 24.062], [7.327, 3.546, 21.257], [7.346, 5.454, 22.315], [0.335, 3.528, 21.241], [1.739, 9.97, 18.042], [1.746, 9.623, 15.422], [5.58, 9.563, 22.784], [5.113, 2.808, 16.699], [9.098, 10.22, 18.403], [0.389, 3.967, 18.027], [9.161, 7.736, 20.146], [5.58, 2.517, 21.682], [2.077, 7.893, 23.924], [2.393, 1.616, 14.749], [8.956, 4.358, 18.29], [2.348, 6.883, 18.386], [9.084, 6.987, 22.118], [9.074, 9.557, 22.798], [2.009, 7.637, 20.202], [0.678, 4.567, 16.13], [0.617, 2.025, 17.899], [3.707, 1.355, 17.456], [3.773, 4.203, 16.753], [8.882, 8.695, 13.602], [6.373, 4.924, 13.972], [5.209, 8.45, 13.569], [1.977, 9.196, 13.481], [7.342, 6.209, 20.355], [1.049, 5.936, 14.881], [7.713, 0.335, 14.735], [3.86, 10.091, 13.688], [6.94, 6.539, 16.698], [7.927, 8.955, 16.569], [9.471, 6.246, 14.238], [5.879, 8.272, 17.023], [8.454, 0.297, 16.521], [2.082, 5.048, 13.408], [5.799, 8.899, 15.293], [0.82, 7.545, 13.386], [1.468, 3.702, 11.261], [8.826, 7.243, 16.291], [6.418, 6.727, 13.922], [10.154, 0.741, 15.986]]}, "structure_after_r2SCAN": {"cell_angstrom": [10.5, 10.5, 30.0], "elements": "Si O Si O O O O Si Si Si O Si Si O O O O O Si O O O Si Si O O Si O O Si Si O Si O O O O O Si O O Si O O O O O Si Si O O O O Si Si O O O O O O Si Si O O O O Si O Si O O O Hf Hf O Hf Hf O Hf Hf O O O O O O O O O Hf Hf Hf O O O O O O O Hf Hf Hf Hf O O O O Hf O O O Hf O O Hf O O O O O Hf O O O O O Hf O O O O Hf O Hf Hf Hf Hf O O O O O Hf O O O O O Nb Sc Sc O Nb O O O O O Nb Nb O O O Sc Sc O O", "tags": "111110010000110110011101010101100001001110000101001011000001110010111011222111211211211111222111121211121212111112122212112122121112111112111221111111111111111111111111", "positions_angstrom": [[6.32, 6.869, 9.879], [7.148, 1.196, 17.365], [3.374, 5.63, 12.696], [3.618, 1.766, 12.357], [7.19, 0.382, 10.083], [4.228, 0.771, 6.303], [3.615, 0.023, 8.657], [10.039, 6.016, 10.376], [8.544, 1.323, 6.418], [1.654, 8.799, 6.923], [7.317, 7.693, 6.4], [6.32, 3.353, 6.455], [9.669, 7.299, 13.023], [6.953, 3.182, 10.433], [10.498, 6.438, 8.844], [6.639, 5.838, 11.086], [9.373, 7.159, 11.415], [3.289, 8.769, 6.754], [4.272, 9.977, 7.272], [6.658, 8.375, 10.317], [0.844, 10.097, 12.287], [7.615, 4.171, 12.73], [1.027, 1.058, 6.134], [5.71, 3.059, 9.42], [3.034, 5.487, 8.32], [4.577, 2.112, 10.008], [7.544, 6.204, 7.042], [8.905, 0.53, 12.449], [8.376, 9.32, 8.283], [3.8, 1.047, 10.91], [7.584, 4.491, 11.134], [3.107, 3.1, 7.429], [0.102, 6.146, 7.264], [7.594, 2.522, 5.87], [7.888, 10.376, 6.003], [0.247, 2.218, 11.743], [9.104, 5.886, 6.735], [1.35, 9.315, 8.464], [3.726, 1.136, 13.897], [9.864, 0.209, 10.119], [0.718, 5.449, 11.24], [2.081, 4.222, 7.964], [1.308, 1.248, 7.74], [0.946, 4.78, 6.957], [2.177, 1.953, 5.356], [0.218, 7.146, 16.167], [8.712, 1.345, 8.063], [6.309, 9.822, 10.898], [7.343, 9.203, 7.003], [6.665, 4.953, 6.462], [4.913, 1.753, 14.786], [1.139, 9.95, 5.876], [4.746, 10.202, 10.986], [3.946, 5.559, 9.62], [8.544, 0.18, 9.187], [5.803, 9.532, 7.395], [6.145, 2.661, 7.933], [0.892, 7.412, 6.614], [7.179, 6.339, 8.621], [8.914, 4.833, 10.305], [1.524, 3.63, 9.341], [10.327, 0.682, 11.656], [2.012, 0.276, 8.851], [4.918, 3.121, 5.618], [3.318, 5.186, 11.09], [10.025, 1.533, 5.774], [2.248, 0.846, 10.362], [8.096, 10.02, 13.348], [5.116, 4.528, 9.303], [3.613, 2.255, 6.129], [4.709, 6.98, 9.673], [6.698, 9.648, 12.502], [2.001, 9.276, 22.666], [9.007, 7.605, 23.797], [0.268, 5.168, 22.188], [3.72, 5.973, 20.307], [9.002, 2.289, 21.61], [1.982, 8.031, 16.743], [9.017, 4.178, 22.694], [3.646, 5.002, 18.357], [5.491, 7.706, 20.155], [7.258, 6.36, 23.925], [2.069, 1.168, 19.757], [7.223, 0.729, 21.397], [5.505, 1.212, 23.371], [5.78, 9.356, 18.455], [5.487, 1.267, 19.592], [8.74, 6.828, 18.2], [2.493, 6.552, 15.353], [4.62, 4.738, 13.284], [3.748, -0.123, 23.204], [7.249, -0.124, 23.215], [5.505, 7.613, 23.79], [3.663, 8.723, 20.023], [3.774, 3.26, 21.122], [8.991, 1.443, 19.728], [3.834, 0.709, 21.394], [3.76, 8.799, 24.507], [0.283, 8.695, 19.993], [9.008, 1.208, 23.387], [0.205, 0.281, 19.336], [1.655, 0.712, 16.348], [3.764, 0.23, 19.227], [3.768, 5.171, 22.187], [0.244, 6.072, 20.278], [2.007, 1.212, 23.369], [3.959, 8.152, 16.917], [1.996, 6.706, 21.99], [7.189, 5.209, 18.301], [5.559, 3.968, 18.356], [7.372, 8.682, 20.26], [5.401, 6.67, 18.482], [2.03, 2.261, 21.566], [5.518, 4.185, 22.684], [2.0, 4.084, 18.866], [0.247, -0.126, 23.214], [5.498, 6.705, 21.984], [3.757, 6.358, 23.928], [6.419, 3.93, 15.564], [0.253, 8.794, 24.515], [0.229, 0.692, 21.39], [7.302, 0.225, 19.37], [7.247, 8.798, 24.515], [3.576, 7.235, 12.87], [2.017, 4.182, 22.685], [0.258, 6.354, 23.934], [7.254, 3.269, 21.148], [7.273, 5.169, 22.186], [0.263, 3.254, 21.112], [1.68, 9.767, 17.935], [1.807, 9.434, 15.308], [5.506, 9.278, 22.655], [5.064, 2.616, 16.628], [9.025, 9.985, 18.289], [0.281, 3.749, 17.948], [9.084, 7.455, 20.018], [5.506, 2.248, 21.566], [2.004, 7.608, 23.795], [2.345, 1.485, 14.672], [8.844, 4.132, 18.185], [2.248, 6.665, 18.27], [9.01, 6.702, 21.989], [9.001, 9.272, 22.669], [1.93, 7.382, 20.094], [0.553, 4.404, 16.065], [0.527, 1.818, 17.774], [3.655, 1.137, 17.351], [3.694, 3.983, 16.627], [8.838, 8.588, 13.607], [6.354, 4.882, 13.984], [5.198, 8.394, 13.494], [2.0, 9.009, 13.358], [7.285, 5.936, 20.225], [0.949, 5.758, 14.812], [7.641, 0.242, 14.688], [3.824, 10.015, 13.546], [6.843, 6.389, 16.548], [7.808, 8.793, 16.458], [9.377, 6.103, 14.148], [5.799, 8.109, 16.929], [8.417, 0.119, 16.45], [2.043, 4.912, 13.342], [5.643, 8.858, 15.243], [0.758, 7.404, 13.357], [1.451, 3.662, 11.269], [8.725, 7.098, 16.145], [6.396, 6.693, 13.871], [10.129, 0.448, 15.865]]}, "run_times": ["melt and quench of 2 cells with the learned potential PET-MAD, 64 runs (168 atoms): 2,104 to 5,550 s each on 4 vCPUs (AMD EPYC, Intel Xeon).", "r²SCAN relaxation, 128 runs (168 atoms): 101 to 1,248 s each on 16 vCPUs (AMD EPYC, Intel Xeon).", "HSE06 single point, 4 runs (168 atoms): 422 to 907 s each on 16 vCPUs (AMD EPYC, Intel Xeon)."]}